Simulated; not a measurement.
{"formula": "Tl2GeS3", "space_group": "C2/m", "property": "Bader charges", "method": {"name": "r²SCAN+rVV10, with Bader's analysis of the density", "program": "our DFT code", "known_error": "In our tests on over 100 crystals, our DFT code's and VASP's mean charges of an element differed by 0.01 e in the median, and by about 0.3 e at most, in perchlorates, where our DFT code's match a calculation with all the electrons."}, "notes": ["Sites are numbered by element in the order of the structure's list, and are given only where an element's atoms differ by 0.05 e or more.", "A Bader charge is not an oxidation state: in a salt it's usually smaller, and in an alloy it also counts how the atoms share the space.", "Our own script averages the atoms' charges, and gives any maximum of the density on a bond between two like atoms of a non-metal or metalloid to those atoms.", "The values leave out spin–orbit coupling.", "The remaining notes are on the crystal's structure and ground state.", "Without spin–orbit coupling, a narrow gap in r²SCAN+rVV10 of a compound of Sb, Te, Hg or Tl can be too wide as well as too narrow.", "With spin–orbit coupling a gap in r²SCAN+rVV10 is usually too narrow, so it needn't be nearer the real one than the gap without."], "caution": "The crystal's structure or ground state is in some doubt; see the notes after the results.", "structure": {"cell": {"a": 23.2, "b": 3.65, "c": 7.16, "beta": 93.89}, "sites": [["Tl", "4i", 0.0095, 0, 0.2532], ["Tl", "4i", 0.1675, 0, 0.7863], ["Ge", "4i", 0.354, 0, 0.7201], ["S", "4i", 0.2072, 0, 0.2919], ["S", "4i", 0.4077, 0, 0.4815], ["S", "4i", 0.4096, 0, 0.9784]], "relaxed_in": "r²SCAN+rVV10", "starting_structure": "a calculated one from the Alexandria database"}, "values": {"mean_charges_e": {"Tl": 0.62, "Ge": 1.38, "S": -0.87}, "charges_of_unlike_sites_e": {"S1": -0.82, "S2": -0.9, "S3": -0.9}, "mean_basin_volumes_Å3": {"Tl": 28.3, "Ge": 13.0, "S": 27.2}}, "ground_state": {"method": "r²SCAN+rVV10", "program": "our DFT code", "energy_above_hull_meV_per_atom": 11, "magnetic_order": "none"}, "notes_on_the_results": {"notes": ["The remaining notes are on the crystal's structure and ground state.", "The crystal's relaxation began in space group P-1 with 12 atoms in the primitive cell, and ended within 0.03 Å of the higher symmetry of space group C2/m.", "The crystal lies 11 meV per atom above another structure of this formula, one from the Materials Project in space group P-1."]}, "run_times": {"this_property": ["Our DFT code, r²SCAN+rVV10 single point with Bader charges (12 atoms, 144 k-points): 22 s on 16 vCPUs (Intel Xeon)."]}}